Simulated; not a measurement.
{"formula": "La4CoPd", "space_group": "C2/c", "property": "magnetic ground state among collinear orders", "method": {"name": "r²SCAN", "program": "dft", "known_error": "On metals of V to Ni other than oxides and halides in our tests, it told rightly whether a magnet has a net moment or is an antiferromagnet in 82 of 96, made strong magnets' net moments 14% too large on average, and gave moments to 13 of 22 that have no magnetic order. Its competing phases and elements may have used any of our builds. Put on one zero, their energies agreed within 0.13 meV per atom in nine of ten, but about one magnetic run in fifty ended in another state."}, "notes": ["The moments are spins alone, and a site's is that within a sphere whose radius is about 0.4 of its atom's shortest bond.", "A label such as La1 counts that element's sites, in the structure's order.", "The polarisation is averaged over about 0.1 eV.", "Moments that are too large can reverse the polarisation's sign, as they do in iron.", "r²SCAN puts the magnetic metals Cr, Fe and Co too low in energy beside many of their compounds, so one that has been made can seem unstable, most of all where that element is among its competing phases.", "In our tests r²SCAN made most magnetic metals' net moments too large, a few by over half. A weak moment can be several times too large, and even a large one may not be real."], "caution": "Some of these results are doubtful; see the notes after them.", "structure": {"cell": {"a": 8.7, "b": 12.485, "c": 6.479, "beta": 102.47}, "sites": [["La", "8f", 0.1012, 0.1616, 0.0209], ["La", "8f", 0.1878, 0.4161, 0.4388], ["Co", "4e", 0, 0.999, 0.25], ["Pd", "4e", 0, 0.6235, 0.25]], "relaxed_in": "r²SCAN", "starting_structure": "a calculated one from the Alexandria database"}, "values": {"magnetic_order": "ferromagnetic", "kind_of_order_is_decided_in_this_method": true, "net_moment_μB_per_formula_unit": 0.58, "magnetisation_T": 0.04, "site_moments_μB": {"La1": -0.04, "Co": 0.75}, "spin_polarisation_at_fermi_level_percent": 2, "list_of_orders": [{"order": "parallel spins", "energy_meV_per_magnetic_atom": 0}, {"order": "spins opposed in none of the Co–Co pairs at 3.24 Å and half at 7.61 Å", "energy_meV_per_magnetic_atom": 6.0}, {"order": "spins opposed in none of the Co–Co pairs at 3.24 Å and all at 7.61 Å", "energy_meV_per_magnetic_atom": 16.1}, {"order": "spins opposed in all of the Co–Co pairs at 3.24 Å and none at 7.61 Å (0.3 μB on Co)", "energy_meV_per_magnetic_atom": 32}]}, "ground_state": {"method": "r²SCAN", "program": "dft", "energy_above_hull_meV_per_atom": 51}, "notes_on_the_results": {"notes": ["By their coarse meshes of k-points, the list's energies can be several meV off.", "This is the lowest state found from ten collinear starts. The list's distances and energies, per Co, are from rougher runs with fewer k-points, on the structure relaxed from parallel spins. With the full k-points, and relaxed only where that promised a gain, the best other state lies 6.0 meV per Co higher. The list leaves out the state without moments, which lies at +38."]}}